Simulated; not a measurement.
{"formula": "Gd2GeO5", "space_group": "P2_1/c", "property": "vacancy", "of": {"defect": "Ge vacancy", "charge": 0}, "method": {"name": "r²SCAN supercell, relaxed in a fixed cell", "program": "dft", "known_error": "In 25 pure metals the vacancy's energy was 0.3 eV from the measured one on average and up to 1.1 eV off, and five vacancies other than O's in compounds with a gap were 0.2 to 1.1 eV too low; no alloy or metallic compound was checked, and of magnetic compounds only two oxides, whose O vacancies were 0.3 and 0.9 eV too high."}, "notes": ["It is in an antiferromagnetic supercell of 128 atoms that repeats every 12.3 Å.", "In the compound the chemical potential of Ge is at most its element's, and wherever it is lower, the vacancy costs less by as much.", "Only the neutral defect was calculated, though in a crystal with a gap a charged one may cost less.", "The remaining notes are on the crystal's structure and ground state.", "The gap in r²SCAN is typically 20 to 30% too narrow, by our tests.", "r²SCAN can choose the wrong magnetic order, or give one to a crystal that really has none."], "caution": "Some of these results are doubtful; see the notes after them.", "values": {"formation_energy_with_its_atom_put_in_its_element_eV": 8.01, "the_same_with_no_atom_moved_eV": 11.46, "element_as": "Ge (space group Fd-3m)", "change_of_net_moment_muB": 2.0}, "structure": {"cell": {"a": 9.333, "b": 7.087, "c": 6.84, "beta": 105}, "sites": [["Gd", "4e", 0.0256, 0.1271, 0.2313], ["Gd", "4e", 0.3672, 0.1356, 0.0448], ["Ge", "4e", 0.3018, 0.5911, 0.0233], ["O", "4e", 0.1099, 0.6349, 0.9928], ["O", "4e", 0.1105, 0.1171, 0.9332], ["O", "4e", 0.2848, 0.0817, 0.3276], ["O", "4e", 0.3908, 0.7034, 0.4939], ["O", "4e", 0.3901, 0.0599, 0.7194]], "relaxed_in": "r²SCAN", "starting_structure": "a calculated one from the Materials Project"}, "ground_state": {"method": "r²SCAN", "program": "dft", "energy_above_hull_meV_per_atom": 0, "magnetic_order": "antiferromagnetic", "kind_of_order_is_decided_in_this_method": false}, "notes_on_the_results": {"notes": ["Relaxing moves the nearest atoms: 4 O by between 0.63 Å inwards and 0.36 Å outwards. That counts only the distance from the site, and the whole move is up to 1.87 Å. The distances that shorten by 0.4 Å or more, to under 3.6 Å, are 1 O–O from 2.96 to 1.22 Å, 1 Gd–O from 4.42 to 2.88 Å, 1 Gd–O from 3.83 to 3.41 Å, 1 Gd–O from 5.06 to 3.57 Å, 1 Ge–O from 4.00 to 3.36 Å, 1 O–O from 2.86 to 2.45 Å and 7 more, which may include new bonds.", "The crystal's gap in r²SCAN is 4.52 eV, and the vacancy leaves 1.0 electrons in it, about 0.5 eV above the valence band, and 2.0 empty states in it, about 2.0 eV above the valence band. Further filled levels lie up to about 0.3 eV above the valence band.", "Many real oxides, nitrides and halides trap a hole on one or two anions beside a cation's vacancy, and a functional without exact exchange tends to spread it. So such a vacancy's empty levels may lie much deeper in the gap, and nothing here shows that it is a shallow acceptor.", "A learned potential (PET-OMat) gave DFT its first guess. It also pushed the atoms around this vacancy to look for other minima, and the lowest that it reached in that way led DFT to a higher form. Six further starting structures for DFT had a new bond or two between the vacancy's anions. One of those gave the lowest form. Also relaxed: the same site from a pushed guess, 0.44 eV higher (its largest move is O's 1.32 Å, its shortest new contact is O–O at 1.22 Å and its highest filled level lies about 0.4 eV above the valence band); the same site from a starting structure with bonded anions, 0.62 eV higher (its largest move is O's 1.67 Å, its shortest new contact is O–O at 1.34 Å and its highest filled level lies about 0.6 eV above the valence band); the same site from a starting structure with bonded anions, 0.72 eV higher (its largest move is O's 1.98 Å, its shortest new contact is O–O at 1.46 Å and its highest filled level lies about 0.9 eV above the valence band); the same site from a starting structure with bonded anions, 1.23 eV higher; the same site from a starting structure with bonded anions, 1.80 eV higher; the same site from a starting structure with bonded anions, 2.28 eV higher; the same site from the undistorted crystal, 2.73 eV higher.", "The remaining notes are on the crystal's structure and ground state.", "The magnetic order is undecided, since the lowest states are too close to rank with confidence."]}, "run_times": {"this_property": ["The learned potential PET-OMat, relaxations of a supercell with a vacancy (127 atoms, 1 defect position): 3.4 min on 16 vCPUs (AMD EPYC).", "r²SCAN relaxation in a fixed cell, 9 runs (4 k-points, spin-polarised): from 3.0 min (127 atoms, 7 steps) to 30 min (127 atoms, 19 steps) on 16 vCPUs, summing to 1.7 h.", "r²SCAN single point, 4 runs (spin-polarised): from 47 s (32 atoms, 48 k-points) to 5.3 min (127 atoms, 12 k-points) on 16 vCPUs, summing to 12 min.", "r²SCAN single point (32 atoms, 16 k-points, spin-polarised): 49 s on 4 vCPUs (AMD EPYC).", "Together these used 31 vCPU-hours.", "Its runs, timed or not, include those on the perfect crystal, but not any shared ones behind its element's energy."]}}